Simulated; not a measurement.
{"formula": "YPd2Si", "space_group": "Pnma", "property": "phonon-limited electrical resistivity", "method": {"name": "Harmonic phonons and their coupling to the electrons by linear response in r²SCAN, without spin–orbit coupling, and then the Boltzmann equation, whose result our own script scales to the converged plasma energy", "program": "dft", "known_error": "In our tests it gave 0.35 to 1.6 times the measured resistivities of 37 compounds, and typically 0.85 times."}, "notes": ["The mesh of phonons stands for a supercell 11 Å wide. The electrons' smearing of 0.4 eV, with which the phonons were calculated, can hide a weak charge-density wave. For the sums over the Fermi surface, the phonons and their coupling were interpolated onto a much denser mesh.", "The resistivity that is given without an axis is the inverse of the conductivity's mean over directions, the mean free path is a mean too, and the plasma energy a root mean square.", "In our tests on 20 superconductors, λ in r²SCAN was typically 1.5 times the value inferred from experiment."], "caution": "Some of these results are doubtful; see the notes after them.", "values": {"resistivity_300K_microohm_cm": 64, "resistivity_by_axis_300K_microohm_cm": {"a": 72, "b": 44, "c": 98}, "resistivity_rise_300K_percent_per_K": 0.36, "resistivity_77K_microohm_cm": 11, "resistivity_of_8nm_wire_along_best_of_three_axes_300K_microohm_cm": 67, "current_weighted_mean_free_path_300K_nm": 5.3, "drude_lifetime_300K_fs": 13, "electronic_thermal_conductivity_by_wiedemann_franz_300K_W_per_m_K": 11, "plasma_energy_eV": 2.4, "plasma_energy_by_axis_eV": {"a": 2.3, "b": 3.0, "c": 1.9}, "root_mean_square_fermi_speed_1e6_m_per_s": 0.34, "states_of_both_spins_at_fermi_level_per_eV_per_atom": 0.35, "electron_phonon_coupling_lambda": 0.34, "transport_electron_phonon_coupling": 0.34, "phonon_energy_below_which_half_of_the_transport_coupling_lies_meV": 13, "phonon_energy_below_which_half_of_the_resistivity_at_77K_lies_meV": 11}, "structure": {"cell": {"a": 7.332, "b": 6.932, "c": 5.516}, "sites": [["Y", "4c", 0.0291, 0.25, 0.1425], ["Pd", "8d", 0.1768, 0.0521, 0.5939], ["Si", "4c", 0.377, 0.25, 0.857]], "relaxed_in": "r²SCAN", "starting_structure": "a calculated one from the Materials Project"}, "ground_state": {"method": "r²SCAN", "program": "dft", "energy_above_hull_meV_per_atom": 0, "magnetic_order": "none"}, "notes_on_the_results": {"notes": ["In μΩ cm, the resistivity is 1207 times the transport coupling, λ_tr, over the square of the plasma energy in eV, times 0.96 for how fully 300 K excites the phonons, and times 0.98 for the rest: the current favours the states that scatter least, and the bands change within kT of the Fermi level. The rise with temperature and the value at 77 K are by Ziman's formula, which at 77 K lay 10 to 80% above the full Boltzmann equation in our tests.", "The wire is a square one along b, the best of three directions at right angles, whose walls scatter every electron diffusely. Wires in other directions may differ: in our two tests on cubic metals, they gave up to 7% more in NiAl, and about twice as much in ReO₃.", "The mean free path isn't scaled to the converged plasma energy, and its convergence with the mesh for the Fermi surface wasn't checked. With an eighth of the points on the mesh for the Fermi surface, the resistivity comes out within 1%, and the wire's differs by 1%. The full mesh's density of states is within 3% of the converged one. The phonons' own mesh wasn't refined. At q = (0, 0, 0.5), q = (0, 0.5, 0), q = (0.5, 0, 0) and q = (0.5, 0.5, 0.5) in the reciprocal axes of the cell that is given, where a distortion would double the primitive cell, the phonons are merely interpolated, so an instability there could be missed."]}, "run_times": {"this_property": ["r²SCAN single point (16 atoms, 36 k-points): 15 s on 4 vCPUs (Intel Xeon).", "r²SCAN single point (16 atoms, 336 k-points): 7 s on 16 vCPUs (AMD EPYC).", "r²SCAN relaxation (16 atoms, 160 k-points, 4 steps): 17 s on 16 vCPUs (Intel Xeon).", "r²SCAN DFPT electron–phonon coupling with its ground state, Boltzmann resistivity and Eliashberg equations (16 atoms, 108 k-points, 4-point q-mesh, 2,048-point fine k- and q-mesh): 46 min on 60 vCPUs (AMD EPYC).", "Together these used 47 vCPU-hours."]}}